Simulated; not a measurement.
{"formula": "CuB2C8N8", "space_group": "C2/m", "property": "one free layer's structure and bands, and the energy to peel it off the crystal", "method": {"name": "r²SCAN+rVV10, with HSE06 for the gap that is marked so", "program": "dft", "known_error": "Layers with moments or a Hubbard U are all but untested against measurement, and in our tests of r²SCAN+rVV10 on others its exfoliation energies lay within the wide scatter of measurements for three crystals and 35% under the one measurement for a fourth, the gaps of 11 monolayers were on average a fifth narrower than tunnelling spectra give on a substrate (which itself narrows them), and the ionisation energies of three dichalcogenides were within 0.15 eV of the usual values on a substrate, so that with the narrow gaps their affinities came out 0.4 to 0.6 eV too large, while wide-gap BN's ionisation energy was 1.5 eV too small. Those tests were all without HSE06."}, "notes": ["Here k is in the reciprocal vectors of the layer's cell.", "The layer's values leave out spin–orbit coupling.", "The free layer keeps the order of spins that it has within the crystal, and no other was tried.", "The shortest contact between the crystal's layers is C–N.", "The layer was relaxed with about 14 Å of vacuum between its images, keeping its symmetry, and wasn't tested for distortions or unstable vibrations. Its cell is converged to about 0.3% by its stress, with any steps made between relaxations in fixed cells.", "The space group and the ground state are the bulk crystal's, as are the sizes of the errors in the later notes, though their warnings about the method hold for the layer too.", "The remaining notes are on the crystal's structure and ground state.", "Without a U, the gap in r²SCAN+rVV10 of a compound with moments on an open d shell can be several times too narrow.", "r²SCAN+rVV10 can choose the wrong magnetic order, or give one to a crystal that really has none."], "caution": "Some of these results are doubtful; see the notes after them.", "structure": {"free_layer": {"layer_group_in_its_standard_setting": "c2/m11", "cell": {"a": 7.168, "b": 7.503, "gamma": 118.54}, "columns": ["element", "x", "y", "height_Å", "moment_within_its_sphere_μB"], "atoms": [["Cu", 0.0, 0.0, 0.0, 0.75], ["B", 0.6576, 0.3153, -2.212, 0.0], ["B", 0.3423, 0.6847, 2.212, 0.0], ["C", 0.6448, 0.2895, -3.768, 0.0], ["C", 0.7731, 0.5462, -1.767, 0.0], ["C", 0.4266, 0.2091, -1.563, 0.0], ["C", 0.7825, 0.2091, -1.563, 0.0], ["C", 0.2175, 0.7909, 1.563, 0.0], ["C", 0.5734, 0.7909, 1.563, 0.0], ["C", 0.2269, 0.4538, 1.767, 0.0], ["C", 0.3552, 0.7105, 3.768, 0.0], ["N", 0.6344, 0.2688, -4.913, 0.0], ["N", 0.8562, 0.7124, -1.412, 0.0], ["N", 0.2628, 0.1326, -1.06, 0.04], ["N", 0.8697, 0.1326, -1.06, 0.04], ["N", 0.1303, 0.8675, 1.06, 0.04], ["N", 0.7372, 0.8675, 1.06, 0.04], ["N", 0.1438, 0.2876, 1.412, 0.0], ["N", 0.3656, 0.7312, 4.913, 0.0]], "relaxed_in": "r²SCAN+rVV10"}, "bulk_crystal": {"cell": {"a": 13.084, "b": 7.255, "c": 5.898, "beta": 93.91}, "sites": [["Cu", "2a", 0, 0, 0], ["B", "4i", 0.3321, 0, 0.6398], ["C", "4i", 0.2168, 0, 0.7047], ["C", "4i", 0.3364, 0, 0.3727], ["C", "8j", 0.1119, 0.3225, 0.2558], ["N", "4i", 0.1324, 0, 0.7486], ["N", "4i", 0.3382, 0, 0.1776], ["N", "8j", 0.0717, 0.1939, 0.1799]], "relaxed_in": "r²SCAN+rVV10", "starting_structure": "a calculated one from the Materials Project"}}, "values": {"exfoliation_energy_meV_per_Å2": 25.7, "exfoliation_energy_meV_per_atom": 64, "layer_band_gap_eV": 1.6, "layer_gap_is_direct": null, "layer_least_direct_gap_within_one_spin_eV": 1.61, "layer_least_direct_gap_at": "a point near k = (0.44, −0.22)", "layer_band_gap_hse06_eV": 4.75, "layer_ionisation_energy_eV": 8.96, "layer_electron_affinity_eV": 7.37, "layer_magnetic_order": "ferromagnetic", "layer_net_moment_μB_per_formula_unit": 1.0, "layer_thickness_between_outermost_nuclei_Å": 9.83, "layer_strain_when_freed_percent": {"least": -1.2, "greatest": 0.8}, "layer_spacing_in_the_crystal_Å": 5.88, "shortest_contact_between_layers_Å": 2.97}, "ground_state": {"method": "r²SCAN+rVV10", "program": "dft", "energy_above_hull_meV_per_atom": 633, "magnetic_order": "ferromagnetic", "kind_of_order_is_decided_in_this_method": false}, "notes_on_the_results": {"notes": ["The layer's gap comes out indirect, with its valence top at Γ and its conduction bottom at k = (0.5, 0), but by under 0.1 eV, too little for the method to settle.", "In HSE06, by the DFT code, at the same positions and without spin–orbit coupling, the layer's gap is 4.75 eV. The crystal's gap in HSE06 is 4.79 eV.", "The remaining notes are on the crystal's structure and ground state.", "The magnetic order is undecided, since the lowest states are too close to rank with confidence."]}, "run_times": {"this_property": ["r²SCAN+rVV10 single point, 3 runs (19 atoms, spin-polarised): from 16 s (80 k-points) to 50 s (16 k-points, cell with vacuum) on 4 vCPUs, summing to 86 s.", "r²SCAN+rVV10 single point (19 atoms, 80 k-points, spin-polarised): 8 s on 16 vCPUs (AMD EPYC).", "r²SCAN+rVV10 relaxation in a fixed cell, 4 runs (19 atoms, 16 k-points, spin-polarised, cell with vacuum): from 37 s to 1.8 min (both of those: 7 steps) on 4 vCPUs, summing to 5.0 min.", "r²SCAN+rVV10 single point (19 atoms, 16 k-points, spin-polarised, cell with vacuum): 11 s on 16 vCPUs (AMD EPYC).", "r²SCAN+rVV10 single point with band energies, 2 runs (19 atoms, 16 k-points, spin-polarised, cell with vacuum): 20 s (bands at 33 k-points) and 24 s (bands at 34 k-points) on 16 vCPUs (AMD EPYC).", "HSE06 single point with band energies (19 atoms, 9 k-points, bands at 3 k-points, spin-polarised, cell with vacuum): 34 s on 32 vCPUs (AMD EPYC).", "HSE06 single point with band energies (19 atoms, 30 k-points, bands at 4 k-points, spin-polarised): 20 s on 16 vCPUs (AMD EPYC).", "Together these used 66 vCPU-minutes."]}}